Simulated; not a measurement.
{"formula": "InGa7Sb8", "space_group": "F-43m", "property": "electronic permittivity and Born charges", "method": {"name": "HSE06 perturbation theory, with the ions held, on the structure from r²SCAN+rVV10", "program": "dft", "known_error": "In our tests of HSE06 on 19 crystals without moments, the electronic permittivity was typically 2% from the measured one, and at worst 35% too low."}, "notes": ["The structure's stability wasn't tested in HSE06.", "The remaining notes are on the crystal's structure and ground state.", "With spin–orbit coupling a gap in r²SCAN+rVV10 is usually too narrow, so it needn't be nearer the real one than the gap without."], "caution": "Some of these results are doubtful; see the notes after them.", "structure": {"cell": {"a": 12.317}, "sites": [["In", "4a", 0, 0, 0], ["Ga", "4b", 0.5, 0.5, 0.5], ["Ga", "24g", 0.0002, 0.25, 0.25], ["Sb", "16e", 0.375, 0.375, 0.375], ["Sb", "16e", 0.8707, 0.8707, 0.8707]], "relaxed_in": "r²SCAN+rVV10", "starting_structure": "an ordered model of a disordered alloy, made by putting other elements into a structure from the Materials Project or the Crystallography Open Database and relaxing it with the learned potential PET-OMat"}, "values": {"electronic_permittivity": null, "refractive_index": null, "principal_refractive_indices": null, "birefringence": null, "reflectance_below_the_gap": null, "electronic_polarisability_Å3_per_formula_unit": null, "electronic_permittivity_tensor": null, "born_charges_e": null}, "ground_state": {"method": "r²SCAN+rVV10", "program": "dft", "energy_above_hull_meV_per_atom": 10, "magnetic_order": "none"}, "notes_on_the_results": {"notes": ["The numbers that follow are only as calculated, and are too unsure to count as results. The response to a field didn't converge with the k-points of our usual mesh, and no finer one was run.", "Electronic permittivity ε∞, with the ions held: 12.30. Well below the gap and above the vibrations, the mean gives a refractive index of 3.508.", "Born charges in e, as means over directions: In +1.95, Ga1 +1.88, Ga2 +1.89, Sb1 −1.85, Sb2 −1.94 (principal values −2.11, −2.11 and −1.62).", "Where the gap without exact exchange is narrow or closed, as it is here, HSE06's electronic permittivity can be far off.", "Spin–orbit coupling closes the gap in r²SCAN+rVV10, so these values, which leave it out, may be far off.", "The remaining notes are on the crystal's structure and ground state.", "In r²SCAN+rVV10, a gap as narrow as this crystal's is often half the real one, or less."]}, "run_times": {"this_property": ["HSE06 single point (16 atoms, 16 k-points): 31 s on 16 vCPUs (AMD EPYC).", "HSE06 DFPT permittivity and Born charges with their ground state (16 atoms, 16 k-points): 4.6 min on 32 vCPUs (AMD EPYC).", "Together these used 2.6 vCPU-hours."]}}